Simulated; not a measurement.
{"layers_of": "CN", "formula": "CN", "series": "Only the coverage changes.", "face": "Mo₃Si(110)", "about": "Part of a network of reactions for the thermal atomic layer deposition of Mo3Si on itself. The slab was cut from the crystal at rev-vdW-DF2's lattice (a = 4.891 Å), and is 6.7 Å thick, with its lowest 44% of atoms held and Si outermost. In rev-vdW-DF2 it had the lowest surface energy of 15 endings of 5 low-index faces that aren't polar, each in its smallest cell, at chemical potentials midway between those of the film's equilibria with its two neighbouring solids. In rev-vdW-DF2's tests of this slab with Cl, CO and an adatom, a finer k-mesh than the energies' moved an energy of adsorption by up to 0.008 eV (0.5%), a wider cell (where the site was the same) by 0.005 eV (0.3%), and more held layers by 0.05 eV (3.1%), where the percentages are of those energies' mean size.", "method": "Plane-wave PAW DFT in our DFT code. rev-vdW-DF2 made the structures and vibrations, from starts that learned potentials proposed, and r²SCAN+rVV10, optB88-vdW and RPBE are single points on those structures. optB88-vdW is close kin to rev-vdW-DF2, so their agreement shows little. RPBE has no dispersion, so it binds large fragments too weakly, to the slab and to each other. A star marks what is adsorbed. Energies are electronic, with no zero-point energy unless they say so. PET-MAD ran with D3 dispersion. The slab is Mo48Si24, with its lowest 32 atoms held, in a cell of 1.35 nm² by 22.5 Å, with a dipole correction. Its k-mesh is 2×2 shifted for structures and 3×3 shifted for energies, which are extrapolated from a Gaussian smearing of 0.2 eV. Each energy had a search for lower electronic states. rev-vdW-DF2's also tested for a magnet, and the other methods have spin only where it found one. Each layer is the lowest that was found with every copy whole and touching the slab, and with no atom of the slab over about 1.8 Å from its site. It has to repeat with the cell, so an order that doesn't fit is missed. Copies may not come within bonding distance, of about 1.25 single bonds, except by metal, Si or B atoms, or as bare P. Nothing here tests a layer against breaking up, or against a compound of the film.", "known_errors": ["Against 9 binding energies of H, O and small molecules on Ru, Rh and Ir, derived from measurements, the mean absolute error was 0.33 eV (29% of the mean size) in rev-vdW-DF2, 0.49 (43%) in r²SCAN+rVV10, 0.33 (29%) in optB88-vdW and 0.29 (25%) in RPBE. In rev-vdW-DF2, all of them were too strong. RPBE's error is mostly that of NH₃ and two alkanes, which it binds too weakly or not at all. In rev-vdW-DF2, 7 differences between them of over 0.2 eV (0.61 on average) were 25% off, and 100% had the right sign. So rev-vdW-DF2 missed our pass mark (0.2 eV and 25%, with differences under 50% off and 85% right in sign). Trends between faces are barely tested. No measured case had a halogen, a precursor or a large ligand, or was on Mo or a compound.", "Against the 7 densest layers seen in vacuum on Ru and Rh, the mean absolute error was 0.10 of a layer (17% of the mean size) in rev-vdW-DF2, 0.14 (23%) in r²SCAN+rVV10, 0.10 (17%) in optB88-vdW and 0.08 (14%) in RPBE. Ours end where one more molecule binds by under 30 kT, partly at assumed temperatures, and Cl's and Br's were 56% and 31% too dense in rev-vdW-DF2, though slow sticking may limit the measured ones. Against 2 measured falls of binding with coverage on Ru, the mean absolute error was 0.18 eV (41% of the mean size) in rev-vdW-DF2, 0.15 (34%) in r²SCAN+rVV10, 0.18 (40%) in optB88-vdW and 0.07 (16%) in RPBE. So rev-vdW-DF2 met our pass mark (20% in the layers, and 0.2 eV and 50% in the falls). No measured case was of a large ligand, or on Mo or a compound.", "For 42 random fragments and faces, a search twice as long from another seed differed by 0.010 eV a copy on average over 216 counts (4% of their mean change with coverage), and 0.24 at worst, where no atom of the slab had moved by over 0.8 Å. Where one had, it was 0.037 eV a copy on average over 69 counts (11% of their mean change with coverage), and 0.23 at worst.", "In 54 random cases with no spin in the narrower cells, VASP's r²SCAN+rVV10 gave the changes in a copy's mean energy with coverage within 0.011 eV of this program's on average (2.4% of their mean size), and 0.05 eV at worst."], "search": "At each count the learned potential PET-MAD began 64 to 96 relaxations, of ordered and random arrangements and of changes to the lowest. Another learned potential also ranked the lowest, with short anneals. DFT relaxed up to 7 of each count, and a lower one may exist.", "reaction": "CH4(g) + NH3(g) → CN* + 3.5 H2(g)", "how_to_read": "A further copy's energy is the mean for those added since the row before. Structures have z from the clean slab's highest atom. Only the last listed copy vibrates, with everything else still, and it needn't be a typical one.", "clean_face_in_rev-vdW-DF2": {"sides_Å": [[11.98, 0.0], [-3.99, 11.3]], "repeats_of_its_smallest_cell": 4, "work_function_eV": 4.7, "highest_atoms_Å": "Mo 9.42 0.62 -2.37; Mo 5.43 3.44 -2.37; Mo -2.56 9.09 -2.37; Mo 1.44 6.27 -2.37; Mo 6.55 0.79 -2.37; Mo 2.56 3.61 -2.37; Mo 6.55 9.26 -2.37; Mo -1.44 6.44 -2.37; Mo 3.99 7.77 -1.53; Mo 0.00 10.59 -1.53; Mo 7.99 4.94 -1.53; Mo 0.00 2.12 -1.53; Mo 2.00 9.18 -1.52; Mo 2.00 0.71 -1.53; Mo 5.99 6.35 -1.53; Mo 9.98 3.53 -1.53; Mo 4.45 10.52 -0.58; Mo 4.45 2.05 -0.58; Mo 8.44 7.70 -0.58; Mo 0.45 4.88 -0.58; Mo 7.53 2.18 -0.58; Mo 3.54 5.01 -0.58; Mo 7.53 10.66 -0.58; Mo -0.45 7.83 -0.58; Si 6.04 0.06 0.00; Si 2.04 2.89 0.00; Si 6.04 8.54 0.00; Si -1.95 5.71 0.00; Si 1.95 7.00 0.00; Si -2.04 9.82 0.00; Si 5.94 4.17 0.00; Si 9.94 1.35 0.00"}, "layers": [{"copies": 1, "per_nm²": 0.7, "each_further_copy_eV": {"rev-vdW-DF2": 2.5, "r²SCAN+rVV10": 2.87, "optB88-vdW": 2.47, "RPBE": 3.09, "range": "0.62 eV, 23% of their mean size (0.40 eV without RPBE)", "signs": "agree"}, "in_rev-vdW-DF2": {"copies_by_their_bonds": {"C to 2 Mo and 1 Si; N to 1 Mo and 1 Si": 1}, "bonds_to_the_slab_Å": {"C–Mo": "1.99 to 2.40", "C–Si": "2.21", "N–Mo": "2.28", "N–Si": "1.93"}, "mean_bader_charge_e": -1.32, "work_function_eV": 4.85, "largest_move_of_a_slab_atom_Å": 0.21, "the_last_copy's_wavenumbers_cm-1": "223 283 365 382 500 1426", "structure_Å": "C 4.36 3.33 0.98; N 4.74 4.49 1.35"}}, {"copies": 4, "per_nm²": 3.0, "each_further_copy_eV": {"rev-vdW-DF2": 2.46, "r²SCAN+rVV10": 2.81, "optB88-vdW": 2.43, "RPBE": 3.05, "range": "0.62 eV, 23% of their mean size (0.38 eV without RPBE)", "signs": "agree"}, "mean_of_all_copies_eV": {"rev-vdW-DF2": 2.47, "r²SCAN+rVV10": 2.82, "optB88-vdW": 2.44, "RPBE": 3.06}, "in_rev-vdW-DF2": {"copies_by_their_bonds": {"C to 2 Mo and 1 Si; N to 1 Mo and 1 Si": 4}, "bonds_to_the_slab_Å": {"C–Mo": "1.99 to 2.44", "C–Si": "2.20 to 2.21", "N–Mo": "2.30 to 2.31", "N–Si": "1.91"}, "to_the_nearest_other_copy_Å": "4.04", "mean_bader_charge_e": -1.3, "work_function_eV": 5.24, "largest_move_of_a_slab_atom_Å": 0.17, "the_last_copy's_wavenumbers_cm-1": "214 286 375 386 505 1435", "structure_Å": "C 4.35 3.30 0.99; N 4.73 4.45 1.37; C 7.63 0.94 0.99; N 7.24 -0.21 1.37; C -0.36 6.59 0.99; N -0.74 5.44 1.37; C -3.64 8.94 0.99; N -3.25 10.09 1.37"}}, {"copies": 8, "per_nm²": 5.9, "each_further_copy_eV": {"rev-vdW-DF2": 2.35, "r²SCAN+rVV10": 2.57, "optB88-vdW": 2.14, "RPBE": 2.79, "range": "0.65 eV, 26% of their mean size (0.43 eV without RPBE)", "signs": "agree"}, "mean_of_all_copies_eV": {"rev-vdW-DF2": 2.41, "r²SCAN+rVV10": 2.69, "optB88-vdW": 2.29, "RPBE": 2.92}, "in_rev-vdW-DF2": {"copies_by_their_bonds": {"C to 1 Mo and 1 Si; N to 1 Mo": 8}, "bonds_to_the_slab_Å": {"C–Mo": "2.35", "C–Si": "1.86", "N–Mo": "2.33"}, "to_the_nearest_other_copy_Å": "3.16", "mean_bader_charge_e": -1.0, "work_function_eV": 6.17, "largest_move_of_a_slab_atom_Å": 0.16, "the_last_copy's_wavenumbers_cm-1": "126 226 313 385 430 1884", "structure_Å": "C 2.87 6.20 1.37; N 3.66 5.38 1.75; C -1.13 9.02 1.37; N -0.34 8.20 1.75; C 10.85 0.55 1.37; N 11.64 -0.27 1.75; C 6.86 3.37 1.37; N 7.65 2.56 1.75; C 7.09 7.94 1.37; N 8.13 7.47 1.75; C 3.10 2.29 1.37; N 4.13 1.82 1.75; C 3.10 10.76 1.37; N 4.14 10.29 1.75; C 11.08 5.12 1.37; N 12.12 4.64 1.75"}}, {"copies": 12, "per_nm²": 8.9, "mean_of_all_copies_eV": {"rev-vdW-DF2": 2.66, "r²SCAN+rVV10": 2.99, "optB88-vdW": 2.56, "RPBE": 3.25}, "in_rev-vdW-DF2": {"copies_by_their_bonds": {"C to 1 Si": 4, "C to 3 Mo; N to 2 Mo and 1 Si": 4, "C to 1 Mo and 1 Si; N to 1 Si": 3, "C to 1 Mo and 1 Si; N to 1 Mo and 1 Si": 1}, "bonds_to_the_slab_Å": {"C–Mo": "1.98 to 2.41", "C–Si": "1.85 to 2.23", "N–Mo": "2.25 to 2.39", "N–Si": "1.74 to 1.93"}, "to_the_nearest_other_copy_Å": "2.66 to 2.99", "mean_bader_charge_e": -1.12, "work_function_eV": 7.13, "largest_move_of_a_slab_atom_Å": 1.01, "the_last_copy_is_bonded": "C to 1 Si", "the_last_copy's_wavenumbers_cm-1": "69 79 300 324 416 2171", "structure_Å": "C 1.76 10.97 1.93; N 1.58 10.71 3.05; C -0.92 8.34 1.41; N -1.60 8.95 2.20; C 4.05 4.98 1.38; N 4.83 4.57 2.20; C 3.44 0.73 0.30; N 2.75 -0.33 0.35; C 7.33 2.87 1.57; N 8.30 2.15 1.59; C 7.39 6.20 0.29; N 6.65 5.15 0.24; C 11.27 -0.16 1.38; N 10.61 0.42 2.21; C 11.34 3.35 0.30; N 10.58 2.32 0.24; C 9.67 5.25 1.88; N 9.40 4.91 2.97; C 1.74 2.46 1.90; N 1.51 2.13 2.99; C 3.55 9.16 0.36; N 2.81 8.16 0.53; C 5.76 8.10 1.91; N 5.54 7.79 3.01"}}, {"copies": 16, "per_nm²": 11.8, "mean_of_all_copies_eV": {"rev-vdW-DF2": 2.85, "r²SCAN+rVV10": 3.19, "optB88-vdW": 2.74, "RPBE": 3.44}, "in_rev-vdW-DF2": {"copies_by_their_bonds": {"C to 1 Si": 4, "C to 1 Mo and 1 Si; N to 1 Si": 3, "C to 1 Mo and 1 Si": 3, "C to 3 Mo; N to 2 Mo and 1 Si": 2, "C to 3 Mo; N to 1 Si": 2, "C to 1 Mo": 1, "C to 1 Mo and 1 Si; N to 1 Mo and 1 Si": 1}, "bonds_to_the_slab_Å": {"C–Mo": "1.96 to 2.37", "C–Si": "1.84 to 2.20", "N–Mo": "2.23 to 2.36", "N–Si": "1.77 to 2.37"}, "to_the_nearest_other_copy_Å": "2.59 to 2.99", "mean_bader_charge_e": -0.94, "work_function_eV": 8.14, "largest_move_of_a_slab_atom_Å": 1.16, "the_last_copy_is_bonded": "C to 1 Mo and 1 Si; N to 1 Mo and 1 Si", "the_last_copy's_wavenumbers_cm-1": "278 291 326 413 552 1889", "structure_Å": "C 5.70 8.10 1.91; N 5.35 7.68 2.94; C 0.70 4.97 1.61; N 1.00 5.14 2.75; C 4.47 2.27 1.63; N 4.52 2.49 2.79; C 3.40 8.98 0.25; N 2.70 7.93 0.24; C 7.32 6.19 0.25; N 6.56 5.18 0.22; C 7.48 2.80 1.30; N 6.97 3.47 2.16; C 0.14 7.98 1.29; N 0.93 7.76 2.18; C 1.61 2.29 1.91; N 1.43 2.06 3.04; C 4.78 11.23 1.47; N 4.97 11.69 2.55; C 3.34 0.38 0.27; N 2.91 -0.43 1.13; C -0.76 3.29 0.27; N -1.37 2.60 1.13; C 1.81 10.89 1.92; N 1.72 10.55 3.03; C 9.68 5.33 1.92; N 9.42 5.12 3.04; C -2.99 8.25 1.48; N -2.62 8.57 2.55; C 11.76 -0.32 1.43; N 11.81 -0.26 2.61; C 3.41 5.77 1.65; N 4.37 5.05 1.60"}}, {"copies": 17, "per_nm²": 12.6, "mean_of_all_copies_eV": {"rev-vdW-DF2": 2.89, "r²SCAN+rVV10": 3.23, "optB88-vdW": 2.78, "RPBE": 3.49}, "in_rev-vdW-DF2": {"copies_by_their_bonds": {"C to 1 Si": 5, "C to 3 Mo; N to 2 Mo and 1 Si": 4, "C to 1 Mo and 1 Si; N to 1 Si": 3, "C to 1 Mo and 1 Si": 2, "C to 1 Mo and 1 Si; N to 1 Mo and 1 Si": 1, "C to 1 Mo": 1, "C to 3 Mo and 1 Si; N to 1 Mo and 1 Si": 1}, "bonds_to_the_slab_Å": {"C–Mo": "1.93 to 2.47", "C–Si": "1.83 to 2.32", "N–Mo": "2.19 to 2.34", "N–Si": "1.76 to 1.86"}, "to_the_nearest_other_copy_Å": "2.32 to 2.92", "copies_under_a_slab_atom": 4, "mean_bader_charge_e": -1.02, "work_function_eV": 8.01, "largest_move_of_a_slab_atom_Å": 1.37, "the_last_copy_is_bonded": "C to 3 Mo; N to 2 Mo and 1 Si", "the_last_copy's_wavenumbers_cm-1": "313 410 470 570 661 1607", "structure_Å": "C 4.66 5.20 1.40; N 3.61 5.80 1.56; C 10.16 5.82 2.72; N 10.28 5.44 3.82; C 7.92 2.27 1.65; N 8.77 2.12 2.49; C 4.61 2.53 1.61; N 4.79 2.82 2.73; C 3.41 8.98 0.16; N 2.75 7.90 0.20; C -0.56 3.25 0.24; N -1.30 2.23 0.31; C 4.47 10.68 1.75; N 4.44 10.62 2.93; C -2.43 9.38 2.61; N -2.44 9.09 3.74; C 0.94 4.86 1.67; N 1.27 4.91 2.80; C 0.28 7.83 1.29; N 1.10 7.59 2.15; C 11.49 -0.19 1.31; N 11.06 0.39 2.29; C 1.72 2.07 1.90; N 1.61 1.51 2.92; C 1.48 10.87 1.91; N 1.03 10.51 2.92; C 3.41 0.48 0.24; N 2.71 -0.57 0.29; C 7.16 6.23 0.24; N 8.04 6.57 1.10; C 5.78 8.06 1.90; N 5.65 7.66 2.99; C 8.56 3.86 0.08; N 9.43 4.77 0.13"}}, {"copies": 18, "per_nm²": 13.3, "mean_of_all_copies_eV": {"rev-vdW-DF2": 2.94, "r²SCAN+rVV10": 3.29, "optB88-vdW": 2.81, "RPBE": 3.55}, "in_rev-vdW-DF2": {"copies_by_their_bonds": {"C to 1 Si": 6, "C to 3 Mo; N to 2 Mo and 1 Si": 2, "C to 2 Mo and 1 Si; N to 2 Mo and 1 Si": 2, "C to 1 Mo and 1 Si; N to 1 Si": 2, "C to 1 Mo and 2 Si": 1, "C to 3 Mo; N to 1 Si": 1, "C to 2 Mo and 1 Si; N to 1 Mo and 1 Si": 1, "C to 1 Si; N to 1 Si": 1, "C to 1 Mo": 1, "N to 1 Mo and 1 Si": 1}, "bonds_to_the_slab_Å": {"C–Mo": "1.96 to 2.33", "C–Si": "1.83 to 2.31", "N–Mo": "2.08 to 2.31", "N–Si": "1.73 to 2.19"}, "to_the_nearest_other_copy_Å": "2.47 to 2.98", "copies_under_a_slab_atom": 3, "mean_bader_charge_e": -1.09, "work_function_eV": 8.06, "largest_move_of_a_slab_atom_Å": 1.6, "the_last_copy_is_bonded": "C to 1 Si", "the_last_copy's_wavenumbers_cm-1": "106 153 325 354 418 2193", "structure_Å": "C 7.98 10.49 1.51; N 8.32 10.31 2.64; C 5.63 -0.50 1.94; N 5.21 -0.92 2.95; C 4.63 6.63 0.19; N 5.42 7.63 0.18; C 10.14 6.92 0.65; N 9.95 8.20 0.96; C 0.82 9.36 0.10; N 1.34 8.20 0.36; C 1.48 2.42 1.85; N 1.19 2.25 2.97; C 4.74 2.38 1.52; N 5.15 3.14 2.37; C 7.31 7.74 2.08; N 7.98 6.93 2.58; C 9.21 4.39 3.02; N 8.79 3.90 3.99; C 2.88 7.61 2.66; N 3.30 8.06 3.65; C -1.35 2.85 0.17; N -1.24 4.16 0.40; C 3.22 0.43 0.34; N 2.72 -0.34 1.19; C 7.33 4.17 0.43; N 8.28 5.08 0.54; C 0.57 6.10 2.12; N -0.48 5.71 2.46; C 4.60 10.10 1.35; N 5.16 9.58 2.29; C 7.57 1.75 1.51; N 7.44 1.46 2.65; C 2.95 4.82 3.03; N 3.10 4.92 1.85; C 10.20 1.15 2.47; N 10.39 1.16 3.62"}}, {"copies": 20, "per_nm²": 14.8, "mean_of_all_copies_eV": {"rev-vdW-DF2": 3.15, "r²SCAN+rVV10": 3.51, "optB88-vdW": 3.02, "RPBE": 3.77}, "in_rev-vdW-DF2": {"copies_by_their_bonds": {"C to 1 Si": 7, "C to 3 Mo; N to 2 Mo and 1 Si": 3, "C to 1 Mo and 1 Si": 3, "C to 1 Mo and 1 Si; N to 1 Mo": 2, "C to 1 Mo and 1 Si; N to 1 Si": 1, "C to 3 Mo and 1 Si; N to 2 Mo and 1 Si": 1, "C to 2 Mo and 1 Si; N to 2 Mo and 1 Si": 1, "C to 1 Mo": 1, "N to 1 Mo and 1 Si": 1}, "bonds_to_the_slab_Å": {"C–Mo": "1.95 to 2.59", "C–Si": "1.82 to 2.43", "N–Mo": "2.06 to 2.56", "N–Si": "1.77 to 2.31"}, "to_the_nearest_other_copy_Å": "2.51 to 2.84", "copies_under_a_slab_atom": 4, "mean_bader_charge_e": -0.95, "work_function_eV": 8.73, "largest_move_of_a_slab_atom_Å": 1.18, "the_last_copy_is_bonded": "C to 1 Si", "the_last_copy's_wavenumbers_cm-1": "90 138 313 333 431 2173", "structure_Å": "C 8.03 10.84 1.35; N 8.77 10.61 2.28; C 5.38 -0.45 1.85; N 4.73 -0.73 2.78; C 6.28 4.76 2.42; N 6.67 5.49 3.24; C 5.21 6.37 0.23; N 6.11 7.28 0.30; C 8.43 7.83 1.71; N 8.61 7.85 2.87; C 0.80 9.20 -0.02; N 1.43 8.09 0.18; C 1.68 2.34 1.86; N 1.54 2.01 2.97; C 4.59 2.27 1.68; N 4.62 2.40 2.85; C 5.94 8.80 2.55; N 5.94 8.57 3.69; C -1.02 8.65 1.93; N -0.35 7.71 2.16; C 9.98 5.36 2.69; N 9.93 4.98 3.79; C 2.84 7.74 2.62; N 2.87 8.23 3.68; C -1.08 2.91 0.12; N -1.43 4.19 0.18; C 3.26 0.54 0.21; N 2.51 -0.48 0.21; C 7.92 4.26 0.26; N 8.31 5.49 0.40; C 1.10 5.69 1.62; N 0.48 4.69 1.74; C 4.12 10.53 1.45; N 4.00 10.67 2.62; C 7.54 2.13 1.74; N 7.47 2.11 2.91; C 3.37 4.90 3.00; N 3.50 4.97 1.81; C 10.21 1.26 2.37; N 10.55 1.29 3.49"}}], "denser_layers": "With 21 copies PET-MAD's relaxations left no such layer: two copies came within bonding distance (19 starts); one of the slab's atoms left its site (13 starts). DFT didn't try that count. So the last row is where the search ended, and a real layer may saturate before or after it.", "lower_structures": ["In rev-vdW-DF2, with 16 in the cell, a start in which one of the slab's atoms left its site ended 0.54 eV a cell lower, so that layer is at best metastable.", "In rev-vdW-DF2, with 17 in the cell, a start in which one of the slab's atoms left its site ended 2.15 eV a cell lower, so that layer is at best metastable.", "In rev-vdW-DF2, with 18 in the cell, a start in which one of the slab's atoms left its site ended 4.24 eV a cell lower, so that layer is at best metastable.", "In rev-vdW-DF2, with 20 in the cell, a start in which two copies came within bonding distance ended 9.43 eV a cell lower, so that layer is at best metastable."], "whether_the_methods_agree_on_further_copies": {"margin_eV": 0.05, "on_each_member's_sign": {"agree": 3, "disagree": 0}, "on_each_pair's_order": {"agree": 2, "disagree": 0, "too_close_to_tell": 1}}, "doubts": ["Some of these results are doubtful; see the notes after them."], "notes_on_the_results": {"doubts": ["With 12, 16, 17, 18, 20 in the cell, atoms of the slab move by up to 1.6 Å, which the listed structures don't show. So those energies include a lifting of atoms or a rebuilding of the face, which wasn't searched for itself. They can lie several eV a cell above the lowest, so no further copy's energy is listed between such a row and the next."]}, "run_times": ["a search for a fragment's layers with the learned potential PET-MAD (120 atoms): 3,951 s on 16 vCPUs (AMD EPYC).", "anneals by molecular dynamics, and relaxations with a learned potential, and not DFT, 8 runs (74 to 112 atoms): 132 to 185 s each on one shared H100.", "relaxations with a learned potential, and not DFT, 8 runs (74 to 112 atoms): 2 to 3 s each on one shared H100.", "rev-vdW-DF2 relaxation of a slab in our DFT code, 44 runs (72 to 112 atoms): 31 to 569 s each on 16 vCPUs (AMD EPYC).", "rev-vdW-DF2 single point on a slab in our DFT code, with a search for lower electronic states, 10 runs (72 to 112 atoms): 19 to 492 s each on 16 vCPUs (AMD EPYC).", "r²SCAN+rVV10 single point on a slab in our DFT code, with a search for lower electronic states, 9 runs (72 to 112 atoms): 95 to 246 s each on 16 vCPUs (AMD EPYC, Intel Xeon).", "optB88-vdW single point on a slab in our DFT code, with a search for lower electronic states, 9 runs (72 to 112 atoms): 30 to 89 s each on 16 vCPUs (AMD EPYC).", "RPBE single point on a slab in our DFT code, with a search for lower electronic states, 9 runs (72 to 112 atoms): 39 to 69 s each on 16 vCPUs (AMD EPYC).", "rev-vdW-DF2 force constants of an adsorbate by finite differences in our DFT code, 8 runs (74 to 112 atoms): 189 to 319 s each on 16 vCPUs (AMD EPYC)."]}